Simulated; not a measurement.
{"formula": "Ag2InAlO4", "space_group": "P-3m1", "property": "lattice thermal conductivity", "of": {"temperature_K": 300}, "method": {"name": "the phonons' Boltzmann equation with three-phonon, four-phonon and isotope scattering, and wave-like tunnelling between branches, on forces from r²SCAN", "program": "The DFT code, phono3py 4.13 and FourPhonon 1.3, with our own scripts for the force constants", "known_error": "In our test of r²SCAN near 300 K on 44 crystals that are bonded in three dimensions, it lay typically 13% above single crystals' measured values and 50% above polycrystals', and one in ten was off by a factor of 2."}, "notes": ["In and Al are ordered here on sites with like surroundings, over which a real sample may mix them at random. The conductivity is the ordered model's. Scattering by disorder is left out, so the disordered alloy's may be several times lower, above all where it mixes unlike masses.", "The conductivity is a mean over directions, for the perfect lattice as it is at 0 K, whether or not that survives to this temperature.", "The force constants were fitted to the forces in 108 randomly displaced supercells, with Born charges found by perturbation theory with r²SCAN.", "The strongest bonds set the cubic forces' share, which says little of a loosely held atom.", "The carriers' medians are weighted by the heat that each mode carries, and that of the free path needn't be the product of the other two. These medians follow whichever modes still carry the heat, so more scattering can raise them.", "Branches are counted from the lowest at each wavevector.", "The phonons' mesh has 1,445 wavevectors, and a listed mode's share of the heat is that of all its equivalent wavevectors together. The modes nearest Γ also stand for the longer waves that the mesh misses, so their shares, and those of the lowest frequencies, depend on the mesh.", "Tunnelling between branches is in the conductivity, and is left out of the shares of the heat and of the medians.", "The grains' walls are taken to scatter every phonon. The values by axis within one grain include tunnelling.", "An element's sites are numbered in the order in which the structure lists them.", "Wavevectors q are in the reciprocal axes of the conventional cell.", "The remaining notes are on the crystal's structure and ground state.", "r²SCAN puts Cu's and Ag's filled d levels too high, so such a compound's gap is typically 0.8 to 1.5 eV too narrow, and can close."], "values": {"conductivity_W_per_m_K": 15, "conductivity_by_axis_W_per_m_K": {"a": 14, "b": 14, "c": 18}, "isotopically_pure_conductivity_W_per_m_K": 15, "conductivity_in_100_nm_grains_W_per_m_K": 9.9, "conductivity_by_axis_within_one_100_nm_grain_W_per_m_K": {"a": 10, "b": 10, "c": 8.8}, "frequency_below_which_heat_is_carried_in_100_nm_grains_cm-1": {"50%": 120, "90%": 255}, "percent_of_heat_by_the_lowest_three_branches_in_100_nm_grains": 20, "lattice_thermal_diffusivity_mm2_per_s": 6.0, "isochoric_heat_capacity_MJ_per_m3_K": 2.56, "heat_carriers": {"median_free_path_nm": 40, "median_speed_km_per_s": 3.3, "median_lifetime_ps": 13, "percent_of_heat_capacity_that_carries_half_the_heat": 2.7}, "frequency_below_which_heat_is_carried_cm-1": {"50%": 91, "90%": 220}, "percent_of_heat_by_frequency_cm-1": {"0 to 50": 29, "50 to 100": 26, "100 to 150": 21, "150 to 200": 10, "200 to 250": 7, "250 to 300": 2, "300 to 350": 1, "over 350": 4}, "percent_of_heat_by_branch": {"1": 11, "2": 11, "3": 5, "4": 8, "5": 7, "6": 16, "7 to 24": 43}, "modes_that_carry_the_most_heat": [{"branch": 5, "at": "q = (0, 0, 1/5)", "equivalent_wavevectors": 2, "frequency_cm-1": 41, "speed_km_per_s": 7.7, "lifetime_ps": 100, "percent_of_heat": 3.2}, {"branch": 2, "at": "q = (1/17, 1/17, 1/5)", "equivalent_wavevectors": 12, "frequency_cm-1": 40, "speed_km_per_s": 4.9, "lifetime_ps": 38, "percent_of_heat": 2.6}, {"branch": 4, "at": "q = (1/17, 0, 1/5)", "equivalent_wavevectors": 6, "frequency_cm-1": 46, "speed_km_per_s": 5.3, "lifetime_ps": 43, "percent_of_heat": 2.1}, {"branch": 4, "at": "q = (0, 1/17, 1/5)", "equivalent_wavevectors": 6, "frequency_cm-1": 46, "speed_km_per_s": 4.9, "lifetime_ps": 40, "percent_of_heat": 1.7}, {"branch": 1, "at": "q = (1/17, 0, 0)", "equivalent_wavevectors": 6, "frequency_cm-1": 10, "speed_km_per_s": 1.5, "lifetime_ps": 310, "percent_of_heat": 1.7}, {"branch": 2, "at": "q = (2/17, 0, 1/5)", "equivalent_wavevectors": 6, "frequency_cm-1": 42, "speed_km_per_s": 4.9, "lifetime_ps": 45, "percent_of_heat": 1.5}, {"branch": 6, "at": "q = (1/17, 1/17, 2/5)", "equivalent_wavevectors": 12, "frequency_cm-1": 80, "speed_km_per_s": 4.9, "lifetime_ps": 22, "percent_of_heat": 1.3}, {"branch": 1, "at": "q = (0, 0, 1/5)", "equivalent_wavevectors": 2, "frequency_cm-1": 8, "speed_km_per_s": 1.4, "lifetime_ps": 1300, "percent_of_heat": 1.3}], "heat_capacity_weighted_anharmonic_linewidth_percent_of_frequency": 1.9, "cubic_forces_at_classical_thermal_displacements_percent_of_harmonic": 17, "four_phonon_percent_of_heat_carrying_phonons_scattering": 14, "tunnelling_percent_of_conductivity": 1}, "structure": {"cell": {"a": 3.071, "c": 12.557}, "sites": [["Ag", "2d", "1/3", "2/3", 0.2604], ["In", "1a", 0, 0, 0], ["Al", "1b", 0, 0, 0.5], ["O", "2d", "1/3", "2/3", 0.094], ["O", "2d", "1/3", "2/3", 0.4279]], "relaxed_in": "r²SCAN", "starting_structure": "a calculated one from the Open Quantum Materials Database"}, "ground_state": {"method": "r²SCAN", "program": "dft", "energy_above_hull_meV_per_atom": 96, "magnetic_order": "none"}, "notes_on_the_results": {"notes": ["The conductivity would be 31% higher without four-phonon scattering, and 2% lower in the relaxation-time approximation. The rise without four-phonon scattering is more than those collisions' share suggests, partly since it rests on modes with little other scattering, which are sampled coarsely.", "Our own correction for the longest sound waves, which phono3py's mesh samples poorly, gives 6% of the conductivity.", "By the fitted force constants, the lowest optical mode at Γ is 33 cm⁻¹, moving the atoms mostly perpendicular to c, with 45% of its kinetic energy on In, 30% on O (18% on O2 and 12% on O1) and 16% on Al; and the lowest mode of the waves that double the cell, at A, is 17 cm⁻¹, moving the atoms mostly perpendicular to c, with 58% of its kinetic energy on In, 25% on Ag and 16% on O (16% on O1). Under 40 cm⁻¹ the fit can be off by tens of cm⁻¹, and can hide a weak instability. A mode can be low because its atoms are heavy, so these shares needn't show which atom is held most loosely.", "A separate calculation of its harmonic spectrum, by frozen waves, found no imaginary mode at its own wavevectors."]}, "run_times": {"this_property": ["Drawing of randomly displaced supercells: 1 s on 4 vCPUs (AMD EPYC).", "r²SCAN single point, 70 runs: from 11 s (24 atoms, 18 k-points) to 35 s (40 atoms, 12 k-points) on 4 vCPUs, summing to 27 min.", "r²SCAN single point, 42 runs: from 7 s (32 atoms, 24 k-points) to 19 s (40 atoms, 24 k-points) on 16 vCPUs (AMD EPYC), summing to 9.2 min.", "r²SCAN DFPT permittivity and Born charges with their ground state (8 atoms, 225 k-points, further k-points of its own for the field's response): 30 s on 4 vCPUs (Intel Xeon 6975P-C).", "phono3py and FourPhonon, phonon Boltzmann transport with three-phonon scattering and randomly sampled four-phonon processes, after a fit of force constants to given forces (8 atoms, 1,445 three-phonon q-points): 6.7 min on 16 vCPUs (AMD EPYC).", "Together these used 6.0 vCPU-hours."]}}